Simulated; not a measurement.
{"what": "The least recoil energy that knocks F off a surface, as in sputtering and in the ion step of plasma atomic layer etching", "surface": "a monolayer of MoS₂, then modified (added F: 2 in the cell, or 1.4 per nm²)", "kick": "It's given to the F atom, along the outward normal.", "series": "Other records change the material, its ending, the modifier, its coverage, the kicked atoms or the angle.", "method": "Born–Oppenheimer molecular dynamics in plane-wave PAW DFT, with r²SCAN in VASP, a cutoff of 400 eV and no dipole correction. It has Γ alone, Gaussian smearing of 0.08 eV, whose free energy it follows, and the PAW files F, Mo and S.", "search": "The kicked atoms are given one common velocity, and the rest start still, at 0 K. Velocity Verlet moves them on VASP's forces, with no thermostat and a time step that keeps each move under about 0.1 Å. As bonds stretch, the electrons are solved again from spin-polarised starts, and a lower state is taken. A trial near the threshold then goes back to about where that state became the lower. The energy that it still gains is added to the outward motion of the kicked atoms and their ligands. A trial ends once the leading atom has turned back, or has come clear, with whatever it carries, by 2.5 Å more than the covalent radii's sum and at least 4 Å, or by 0.8 Å less once it's over the whole slab and pulled by under 0.2 eV/Å. One that does neither in 1.6 ps or 700 steps, or that nears the slab's next image, counts as not leaving. One that is clear counts as leaving if it has energy to spare. That is its kinetic energy along the normal, less the binding that remains and the numerical drift of the total energy, of which a hot molecule, or one with atoms that weren't kicked, is charged only its rise's share. The binding comes from the slab and the fragment calculated apart, each neutral and as it stands. Kicks are tried until one that takes it off and one that doesn't lie within 6%. That assumes that a stronger kick never does less, which can fail where the atom runs into others or can take them with it. Where that seemed likely, a weaker kick was tried too.", "limits": "This is one site and one direction, and counts only the first flight. What leaves is taken to be neutral, and the electrons stay in their lowest state that was found. Their total spin is free to change, which a real flight may be too quick for, and would then cost more. There are no vibrations, which would spread the threshold, and no spin–orbit coupling, which would lower it for a heavy open-shell atom. It isn't the ion energy at which sputtering begins, since an ion passes on only part of its energy, and that has to be turned outwards.", "check_against_measurements": "Three thresholds in r²SCAN were checked against electron-beam damage. A threshold's largest part is the energy to free an atom, which was checked by 24 elements' cohesive energies, without zero-point or spin–orbit terms. In r²SCAN those are a mean of 0.36 eV (6%) off, and the differences between elements 0.51 eV (25%), of which 94% have the right sign. The three thresholds meet the marks that were set beforehand, and those differences miss theirs, of 20%. Neither check has a surface of this sort, so it's unchecked.", "slab": "Mo₁₆F₂S₃₂, over 140 Å². The sheet has the bulk crystal's lattice, and hangs free. The modified layer is the lowest, in r²SCAN+rVV10 in our DFT code, of those that learned potentials proposed after 6,848 trial structures. A plasma leaves a layer that is less ordered, and often thicker. Its lattice is r²SCAN+rVV10's, from our DFT code. Its free atoms were relaxed in r²SCAN in VASP, to a largest force of 0.04 eV/Å.", "threshold_in_r²SCAN": {"eV": 2.64, "between_eV": [2.573, 2.715], "found": "where the spare energy vanishes, by interpolation", "the_F_leaves_just_above_it_as": "F", "ratio_to_the_frozen_removal_energy": 1.09}, "doubts": ["Some of these results are doubtful; see the notes after them."], "the_kicked_atoms": {"about": "In r²SCAN, before the kick. Bonds are judged by distance, up to 1.25 times the covalent radii's sum, but none is counted between a compound's cations, and only one for an H on a non-metal. Bader's charges scatter by about 0.1 e between like atoms.", "kicked_mass_Da": 19.0, "depth_of_the_F_under_the_highest_atom_Å": 0.0, "bonds_to_the_rest_Å": {"F–S": [1.68]}, "Bader_charges_e": {"the_kicked_F": -0.62, "mean_of_the_atoms_that_hold_it": {"S": 0.54}}, "the_slab's_gap_on_these_k_points_eV": 1.63}, "frozen_removal_energy": {"about": "The energy to take the kicked atoms far away with every atom frozen, theirs and the slab's, as single points on the r²SCAN structure. The slab and the free atoms are each neutral, and each the lowest that a few starting spins led to. The other methods start from r²SCAN's electronic states, and only rVV10 has long-range dispersion. Nothing relaxes, so it's more than a desorption energy.", "eV": {"r²SCAN": 2.42, "r²SCAN+rVV10": 2.5, "PBEsol": 3.03, "RPBE": 2.23, "HSE06": 2.21}, "the_methods": "agree that it costs energy", "spread_eV": 0.82, "spread_%_of_r²SCAN's": 33.9, "moments_in_r²SCAN_μB": {"free F": 1, "the slab that is left": 1.0}}, "trials_in_r²SCAN": [{"kick_eV": 2.573, "outcome": "F comes clear, but would fall back", "after_fs": 108, "steps_calculated": 40, "highest_rise_Å": 2.94, "kinetic_energy_along_the_normal_eV": 0.38, "binding_that_remains_eV": 0.46, "spare_eV": -0.12, "gained_by_changes_of_spin_state_eV": 0.01, "drift_of_the_total_energy_%_of_the_kick": 1.2}, {"kick_eV": 2.715, "outcome": "F leaves", "after_fs": 99, "steps_calculated": 38, "highest_rise_Å": 3.0, "kinetic_energy_along_the_normal_eV": 0.52, "binding_that_remains_eV": 0.33, "spare_eV": 0.14, "gained_by_changes_of_spin_state_eV": 0.02, "drift_of_the_total_energy_%_of_the_kick": 1.7}, {"kick_eV": 3.685, "outcome": "F leaves", "after_fs": 61, "steps_calculated": 33, "highest_rise_Å": 2.76, "kinetic_energy_along_the_normal_eV": 1.49, "binding_that_remains_eV": 0.26, "spare_eV": 1.14, "gained_by_changes_of_spin_state_eV": 0.03, "drift_of_the_total_energy_%_of_the_kick": 2.6}], "the_slowest_flight_that_left": {"about": "In r²SCAN, after the kick of 2.715 eV. The rise, the kinetic energy and the pull are along the normal, for the centre of mass of the kicked atoms with any ligands that hung on them, less any that have broken away. Their moment is that within the PAW spheres, which hold only part of it.", "columns": ["fs", "rise_Å", "kinetic_energy_eV", "the_cell's_potential_energy_eV", "pull_back_eV_per_Å", "moment_μB"], "rows": [[10.26, 0.51, 2.05, 0.65, 1.74, 0.0], [23.44, 1.04, 1.19, 1.44, 1.43, 0.0], [40.62, 1.57, 0.74, 1.77, 0.56, 0.49], [60.23, 2.07, 0.59, 1.93, 0.09, 0.63], [79.84, 2.54, 0.55, 2.06, 0.08, 0.66]], "hardest_pull_eV_per_Å": 1.77, "at_a_rise_of_Å": 0.6, "as_F_comes_clear": {"angle_from_the_normal_deg": 6, "kinetic_energy_of_its_sideways_motion_eV": 0.01, "kinetic_energy_of_the_slab_eV": 0.32, "largest_move_of_an_atom_of_the_slab_Å": 0.6}}, "least_energy_of_a_particle_that_could_give_the_kick": {"about": "By the kinematics of one elastic head-on collision, from the r²SCAN threshold. They hold only for one direct hit from behind the atom, as by an electron that has crossed a thin foil, and aren't thresholds for a plasma's ions.", "an_ion_eV": {"He": 4.58, "Ne": 2.64, "Ar": 3.02, "Kr": 4.37, "Xe": 5.97}, "an_electron_keV": 22.3}, "tests_of_the_method": {"The frozen removal energy in r²SCAN on a shifted 2×2 mesh": {"eV": 2.43, "difference_eV": 0.01, "difference_%": 0.4}}, "structure": {"about": "In Å, with atoms counted from 0.", "cell": [[12.693, 0.0, 0.0], [-6.346, 10.992, 0.0], [0.0, 0.0, 18.5]], "symbols": ["S", "S", "S", "S", "S", "S", "S", "S", "S", "S", "S", "S", "S", "S", "S", "S", "Mo", "Mo", "Mo", "Mo", "S", "S", "S", "S", "Mo", "Mo", "Mo", "Mo", "S", "S", "S", "S", "Mo", "Mo", "Mo", "Mo", "S", "S", "S", "S", "Mo", "Mo", "Mo", "Mo", "S", "S", "S", "S", "F", "F"], "positions": [[1.596, 0.924, 1.974], [-0.012, 3.677, 2.013], [-1.57, 6.405, 2.091], [-3.162, 9.163, 1.991], [4.769, 0.914, 2.003], [3.174, 3.667, 1.995], [1.572, 6.42, 2.016], [-0.003, 9.15, 2.028], [7.932, 0.917, 2.01], [6.355, 3.662, 2.005], [4.761, 6.404, 1.981], [3.159, 9.168, 1.989], [11.092, 0.923, 1.986], [9.527, 3.674, 2.028], [7.939, 6.403, 1.995], [6.339, 9.162, 1.974], [0.005, 1.821, 3.535], [-1.575, 4.554, 3.625], [-3.197, 7.346, 3.566], [-4.762, 10.084, 3.527], [1.585, 0.908, 5.095], [0.039, 3.6, 5.114], [-1.561, 6.405, 5.178], [-3.205, 9.193, 5.101], [1.593, 4.577, 3.563], [0.028, 7.335, 3.629], [-1.591, 10.081, 3.567], [-3.172, 12.825, 3.549], [3.182, 3.66, 5.113], [1.659, 6.41, 5.118], [0.004, 9.194, 5.149], [-1.593, 11.916, 5.12], [3.185, 7.331, 3.54], [1.584, 10.079, 3.568], [0.001, 12.826, 3.565], [-1.584, 15.573, 3.552], [4.768, 6.419, 5.1], [3.186, 9.161, 5.108], [1.588, 11.909, 5.124], [-0.007, 14.66, 5.122], [4.756, 10.079, 3.538], [3.171, 12.826, 3.566], [1.584, 15.576, 3.571], [-0.003, 18.321, 3.533], [6.344, 9.165, 5.088], [4.768, 11.899, 5.105], [3.152, 14.637, 5.148], [1.554, 17.419, 5.107], [-2.392, 6.95, 6.53], [-0.584, 5.807, 6.476]], "held_atoms": [], "kicked_atoms": [48], "direction_of_the_kick": [0, 0, 1], "moves_of_over_0.2_Å_by_the_end_of_the_trial_at_2.715_eV": {"F 48": [-0.16, 0.07, 3.0], "F 49": [-0.32, 0.22, 0.46]}}, "notes_on_the_results": {"doubts": ["At 2.573 eV much binding remained where the trajectory stopped, 0.46 eV (18% of the kick). That usually means that the fragment still shares charge with the slab, which r²SCAN exaggerates. Any further loss to the slab is neglected."]}, "run_times": ["r²SCAN relaxation in VASP (50 atoms): 356 s on 16 vCPUs (AMD EPYC).", "single point in VASP (r²SCAN), 7 runs (49 to 50 atoms): 70 to 388 s each on 16 vCPUs (AMD EPYC, Intel Xeon).", "single points of a free atom or molecule in VASP, in several spin states (r²SCAN) (1 atoms): 45 s on 16 vCPUs (AMD EPYC).", "a leg of a r²SCAN trajectory in VASP, 6 runs (50 atoms): 693 to 4,725 s each on 16 vCPUs (AMD EPYC, Intel Xeon).", "single points in VASP (r²SCAN, r²SCAN+rVV10, PBEsol, RPBE), 2 runs (49 to 50 atoms): 123 to 216 s each on 16 vCPUs (AMD EPYC, Intel Xeon).", "single points of a free atom or molecule in VASP, in several spin states (r²SCAN, r²SCAN+rVV10, PBEsol, RPBE) (1 atoms): 59 s on 16 vCPUs (AMD EPYC).", "r²SCAN single point in VASP, with Bader's charges by critic2 (50 atoms): 92 s on 16 vCPUs (AMD EPYC).", "single points in VASP (r²SCAN, HSE06), 2 runs (49 to 50 atoms): 251 to 559 s each on 16 vCPUs (Intel Xeon).", "single points of a free atom or molecule in VASP, in several spin states (r²SCAN, HSE06) (1 atoms): 47 s on 16 vCPUs (AMD EPYC)."]}